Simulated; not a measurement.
{"formula": "CeNi", "space_group": "Cmcm", "property": "magnetic moments under pressure", "method": {"name": "r²SCAN, from cells of slightly less and more volume with the shape and atoms relaxed, at 0 K", "program": "dft", "known_error": "In our tests of r²SCAN on three strongly magnetic metals, the net moment's fall with pressure was within 12% of the measured one in two of them, but three times too small in YFe₂, and in 29 crystals whose d ln m/d ln V was 1 or more, another meta-GGA found no magnetic order in half, and typically differed by a factor of two in the rest."}, "notes": ["The remaining notes are on the crystal's structure and ground state.", "A real form can lie above another if it is made at high pressure or temperature. DFT can also misrank two forms, as r²SCAN puts rutile above anatase, and hcp Co above bcc.", "r²SCAN leaves the 4f electron of trivalent Ce at the Fermi level, which can make an insulator a metal. A partly filled 4f shell has several states in r²SCAN, and a calculation can end in one that is up to 0.1 eV per atom above the lowest.", "r²SCAN can give a metal moments that are too large, or that the real one lacks, and can choose the wrong order."], "structure": {"cell": {"a": 3.581, "b": 11.029, "c": 4.151}, "sites": [["Ce", "4c", 0, 0.1361, 0.25], ["Ni", "4c", 0, 0.4233, 0.25]], "relaxed_in": "r²SCAN", "starting_structure": "a calculated one from the Materials Project"}, "values": {"log_moment_slope_with_log_volume": 2.35, "hydrostatic_bulk_modulus_GPa": 53.8}, "measured": ["Measured: bulk modulus 25 GPa (295 K, powder X-ray diffraction under pressure).", "Measured: bulk modulus 22 GPa (powder, 298 K, X-ray diffraction in a diamond anvil cell)."], "ground_state": {"method": "r²SCAN", "program": "dft", "energy_above_hull_meV_per_atom": 123, "magnetic_order": "ferromagnetic"}, "notes_on_the_results": {"notes": ["With 2% less and more volume (steps of 0.02 in ln V), and the shape and atoms relaxed, in the same magnetic order, the pressure changes by +1.12 and −1.03 GPa, which is a bulk modulus of 53.8 GPa. Each 1% of volume changes a by 0.47%, b by 0.43% and c by 0.10%.", "The integral of the spin density's size, which is 0.53 μB per atom, changes by −4.93% when squeezed and by +4.46% when stretched, so d ln m/d ln V is 2.35. The net moment changes by −0.041 and +0.038 μB per formula unit.", "The remaining notes are on the crystal's structure and ground state.", "The crystal lies 123 meV per atom above another structure of this formula, one from Alexandria in space group Fd-3m."]}, "run_times": {"this_property": ["r²SCAN relaxation in a fixed cell, 6 runs (4 atoms, 2,700 k-points, spin-polarised): from 1.8 min (1 step) to 4.0 min (5 steps) on 16 vCPUs (AMD EPYC), summing to 16 min."]}}